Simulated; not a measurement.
{"formula": "CsK3Zn4Cl12", "space_group": "R32", "property": "relaxed structure and formation energy", "method": {"name": "r²SCAN+rVV10", "program": "dft"}, "notes": ["A learned potential took the relaxation's first steps, and DFT finished it. No distortion of lower symmetry was looked for, except any that an order of spins or orbitals brings, so the crystal may be unstable against one.", "The hull is built from a list of measured and predicted phases of these elements, in the same method. Most of those were relaxed by a learned potential and then loosely by DFT, which in a few left the potential's cell as it was.", "A label such as Zn1 counts that element's sites, in the structure's order.", "The formation energy is relative to bcc Cs, bcc K, hcp Zn and Cl₂ molecules.", "Our list of phases has no other structure of this formula, so none was compared.", "The gap of a halide in r²SCAN+rVV10 is typically 25 to 35% too narrow, by our tests."], "values": {"formation_energy_eV_per_atom": -1.696, "energy_above_hull_meV_per_atom": 125, "cohesive_energy_eV_per_atom": 3.0, "band_gap_eV": 5.07, "gap_is_direct": false, "least_direct_gap_eV": 5.08, "density_g_per_cm3": 2.23, "volume_Å3_per_atom": 34.96, "magnetic_order": "none", "dimensions_of_bonding": 3, "is_polar": false, "nearest_neighbours_Å": {"Zn–Cl": 2.17, "K–Cl": 3.03, "Cs–Cl": 3.53}, "neighbours": {"Cs": "6 Cl at 3.53 Å", "K": "6 Cl (2 at 3.03, 2 at 3.04 and 2 at 3.09 Å) [KCl₆ octahedron, angles 80 to 103°]", "Zn1 and Zn2": "3 Cl at 2.17 to 2.18 Å [ZnCl₃ trigonal plane]", "Cl1 and Cl2": "1 Zn at 2.17 to 2.18 Å and 2 K at 3.04 to 3.09 Å", "Cl3": "1 Zn at 2.18 Å, 1 K at 3.03 Å and 1 Cs at 3.53 Å"}, "lowest_mixture_of_other_formulas": [{"formula": "K2ZnCl4", "space_group": "Pna2_1", "share_of_atoms": 0.525, "formation_energy_eV_per_atom": -1.967}, {"formula": "CsZn2Cl5", "space_group": "P31m", "share_of_atoms": 0.4, "formation_energy_eV_per_atom": -1.703, "structure_is_from": "our own calculations"}, {"formula": "ZnCl2", "space_group": "P4_2/nmc", "share_of_atoms": 0.075, "formation_energy_eV_per_atom": -1.424, "structure_is_from": "the Materials Project"}], "energy_above_that_mixture_meV_per_atom": 125}, "structure": {"cell": {"a": 14.871, "c": 10.952}, "sites": [["Cs", "3a", 0, 0, 0], ["K", "9d", 0.5525, 0, 0], ["Zn", "3b", 0, 0, 0.5], ["Zn", "9e", 0.4417, 0, 0.5], ["Cl", "9e", 0.5884, 0, 0.5], ["Cl", "9e", 0.8541, 0, 0.5], ["Cl", "18f", 0.0366, 0.2217, 0.1612]], "relaxed_in": "r²SCAN+rVV10", "before_relaxation": {"source": "a calculated one from the Alexandria database", "space_group": "R32", "cell": {"a": 14.907, "c": 12.132}, "sites": [["Cs", "3a", 0, 0, 0], ["K", "9d", 0.5467, 0, 0], ["Zn", "3b", 0, 0, 0.5], ["Zn", "9e", 0.4478, 0, 0.5], ["Cl", "9e", 0.596, 0, 0.5], ["Cl", "9e", 0.8525, 0, 0.5], ["Cl", "18f", 0.0303, 0.2136, 0.1652]]}}, "notes_on_the_results": {"notes": ["No moments survive from a start with parallel spins.", "The band gap is indirect, from the zone-boundary point k = (0.5, 0.5, 0) to Γ. The least direct gap lies at Γ. Here k is in the reciprocal axes of the conventional cell."], "on_the_method": {"known_error": "On compounds with a large volume per atom in our tests, it missed measured formation enthalpies by 0.06 eV per atom and volumes by 1.7% on average. Its competing phases and elements may have used any of our builds. Put on one zero, their energies agreed within 0.13 meV per atom in nine of ten, but about one magnetic run in fifty ended in another state."}}, "run_times": {"relaxation_and_ground_state": ["The learned potential PET-MAD, first guess at the structure, which DFT may not use (20 atoms): 10 s on 4 vCPUs (Intel Xeon).", "r²SCAN+rVV10 single point, 2 runs (20 atoms): 10 s (4×4×4 k-mesh) and 15 s (3×3×3 k-mesh, spin-polarised) on 16 vCPUs (Intel Xeon).", "r²SCAN+rVV10 relaxation (20 atoms, 3×3×3 k-mesh, 8 steps): 13 s on 16 vCPUs (AMD EPYC).", "r²SCAN+rVV10 single point with band energies, 2 runs (20 atoms, 3×3×3 k-mesh): 20 s (bands at 15 k-points) and 32 s (bands at 31 k-points) on 16 vCPUs (Intel Xeon).", "Together these used 25 vCPU-minutes."]}}